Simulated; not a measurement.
{"formula": "Rb2Ca2(SO4)3", "space_group": "P2_13", "property": "effective masses", "method": {"name": "r²SCAN without spin–orbit coupling or phonons, as the bare bands' conductivity masses, averaged over each edge's carriers at 300 K", "program": "The DFT code and BoltzTraP2 26.3.1", "known_error": "We have no test on bands as narrow as its holes', whose masses depend strongly on the functional, and whose real carriers often hop as small polarons, while in our tests the electrons' masses of 12 semiconductors were 8% off HSE06's."}, "notes": ["The distance to the next band is the least at one k-point, among the states within 0.1 eV of the edge.", "A density-of-states mass gives the effective density of states at 300 K, and can lie under the conductivity mass where a band isn't parabolic.", "The remaining notes are on the crystal's structure and ground state.", "The gap in r²SCAN is typically 20 to 30% too narrow, by our tests."], "values": {"electron_mass_mₑ": 0.54, "electron_density_of_states_mass_mₑ": 0.54, "effective_density_of_conduction_states_at_300_K_per_cm3": 9.8e+18, "conduction_bottom_at": "Γ", "distance_to_the_next_conduction_band_eV": 1.15, "hole_mass_mₑ": 50, "hole_density_of_states_mass_mₑ": 24, "effective_density_of_valence_states_at_300_K_per_cm3": 2.9e+21, "valence_top_at": "Γ", "distance_to_the_next_valence_band_eV": 0.0}, "structure": {"cell": {"a": 10.609}, "sites": [["Rb", "4a", 0.0499, 0.0499, 0.0499], ["Rb", "4a", 0.8153, 0.8153, 0.8153], ["Ca", "4a", 0.3309, 0.3309, 0.3309], ["Ca", "4a", 0.5915, 0.5915, 0.5915], ["S", "12b", 0.0105, 0.2237, 0.3754], ["O", "12b", -0.0001, 0.0927, 0.3285], ["O", "12b", 0.0102, 0.0675, 0.7401], ["O", "12b", 0.0371, 0.8113, 0.2219], ["O", "12b", 0.0935, 0.8573, 0.7533]], "relaxed_in": "r²SCAN", "starting_structure": "a measured one from the Crystallography Open Database"}, "ground_state": {"method": "r²SCAN", "program": "dft", "energy_above_hull_meV_per_atom": 2, "magnetic_order": "none"}, "run_times": {"this_property": ["r²SCAN single point with band energies, 6 runs (76 atoms, 3×3×3 k-mesh): from 18 s (bands at 1 k-point) to 11 min (bands at 320 k-points) on 16 vCPUs (AMD EPYC), summing to 25 min.", "BoltzTraP2, band interpolation and Boltzmann transport (76 atoms, 37 bands, 76 irreducible k-points): 6 s on 4 vCPUs (AMD EPYC).", "Together these used 6.7 vCPU-hours."]}}